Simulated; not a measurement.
{"formula": "SrCa3Te4", "space_group": "Cmmm", "property": "refractive index and optical absorption", "method": {"name": "r²SCAN+rVV10 by independent particles, moved to HSE06's gap, without excitons, local fields, phonons or spin–orbit coupling", "program": "dft", "known_error": "In our tests on 54 crystals with direct gaps over 1.2 eV, it missed the refractive index measured below the gap by 3% on average, while Abbe numbers were about a quarter too high, and absorption near the edge was often only half the measured."}, "notes": ["If p, d or f levels of Te form a band edge, spin–orbit coupling mixes them, which can brighten a weak or forbidden transition, though not one that parity forbids.", "The onsets share the error of HSE06's gap. In our tests on 150 semiconductors to which it gave 1 to 4 eV, HSE06 missed the measured gap by 0.3 eV on average, and was up to about 1 eV too narrow in ionic ones.", "The remaining notes are on the crystal's structure and ground state.", "The gap in r²SCAN+rVV10 is typically 20 to 30% too narrow, by our tests.", "With spin–orbit coupling a gap in r²SCAN+rVV10 is usually too narrow, so it needn't be nearer the real one than the gap without."], "caution": "Some of these results are doubtful; see the notes after them.", "values": {"refractive_index_at_long_wavelengths": 2.41, "electronic_permittivity": 5.8, "refractive_index_at_589_nm": 2.59, "refractive_index_at_589_nm_by_polarisation": {"along a": 2.59, "along b": 2.59, "along c": 2.58}, "birefringence_at_long_wavelengths": 0.001, "birefringence_at_589_nm": 0.002, "abbe_number": null, "onset_of_direct_absorption_at_1_per_μm_eV": 3.31, "onset_above_band_gap_eV": 1.0, "onset_of_direct_absorption_at_10_per_μm_eV": 3.42, "direct_absorption_at_589_nm_per_μm": 0, "efficiency_of_an_ideal_solar_cell_0.5_μm_thick_by_direct_absorption_percent": 1.6}, "structure": {"cell": {"a": 9.095, "b": 12.858, "c": 4.545}, "sites": [["Sr", "2a", 0, 0, 0], ["Ca", "2b", 0.5, 0, 0], ["Ca", "4f", 0.25, 0.25, 0.5], ["Te", "4h", 0.2586, 0, 0.5], ["Te", "4i", 0, 0.2543, 0]], "relaxed_in": "r²SCAN+rVV10", "starting_structure": "a calculated one from the Alexandria database"}, "ground_state": {"method": "r²SCAN+rVV10", "program": "dft", "energy_above_hull_meV_per_atom": 9, "magnetic_order": "none"}, "notes_on_the_results": {"notes": ["Every transition is moved up by 0.39 eV, which makes the least direct gap 2.32 eV, as in HSE06. That is also its band gap, to within 0.02 eV.", "The transition across r²SCAN+rVV10's least direct gap, at Γ, is forbidden or nearly so: its Kane energy 2|p|²/m is under 0.01 eV. The first transition at that point whose mean Kane energy is 1 eV or more lies 1.04 eV higher.", "Direct absorption that is under 1 per μm, but can still matter in a thick piece, begins at the least direct gap of 2.32 eV.", "The polarisations' onsets lie close together: their spread, from where one reaches 1 per μm to where all do, is 0.03 eV.", "Up to 9 eV, the mean ε₂, smoothed, has a peak of 9.9 at 5.8 eV.", "The mean index rises by 0.1588 from 656 to 486 nm, for an Abbe number of 10.0, which doesn't count, since the crystal absorbs at or near those wavelengths.", "Sunlight (AM1.5G) offers 8.8 mA/cm² above the band gap of 2.31 eV, of which a film 500 nm thick on a mirror, with no reflection at its front, absorbs 0.9. With only the radiative loss of a perfect absorber with that gap, a film's efficiency would be 1.6%.", "Spin–orbit coupling, which is left out, narrows the least direct gap by 0.30 eV, and may move the onsets by as much. The absorption at 589 nm could then be much stronger. A solar cell's efficiency could be far from this one."]}, "run_times": {"this_property": ["HSE06 single point with band energies (8 atoms, 45 k-points, bands at 1 k-point): 33 s on 16 vCPUs (AMD EPYC).", "r²SCAN+rVV10 single point with independent-particle optics, 2 runs (8 atoms, 54 k-points): 22 s (1 k-point for the optics, 37 empty bands) and 2.6 min (67 empty bands) on 4 vCPUs (AMD EPYC).", "Together these used 21 vCPU-minutes."]}}